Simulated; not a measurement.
{"series": "Exchange of F in GeF4 with a co-reactant, in the gas", "what_changes": "the co-reactant", "about": "These values are gathered from the members' own records, and the series may have further members that aren't given here. A pair of members is compared in the methods that have both. The methods disagree on it if two put it in opposite orders, each by more than any stated margin, and it's otherwise too close to tell if one is within that margin. Signs are counted likewise. A percentage is null where the mean size is within the margin. Agreement between methods doesn't show that they're right.", "quantities": [{"quantity": "the reaction's enthalpy at 298 K, in kJ/mol", "methods_and_checks": ["Single points, in Gaussian bases, on PBE0-D3(BJ) structures, with shared vibrational and spin–orbit terms. CCSD(T) is in a triple-zeta basis, with MP2's correction to quadruple zeta. A member may never have been made. The check that follows covers only the members that are marked as within it. On 30 measured exchange enthalpies (nearly all the mean, per ligand, of replacing all of a centre's halides, methyls or hydrides with HF or water), ωB97M-V is off by a mean of 5 kJ/mol (11%), and passes the marks that were set beforehand."], "members": [{"member": "NH3, which leaves NH2 on the centre and gives H–F", "ωB97M-V": 18.4, "PBE0-D3(BJ)": 15.9, "r²SCAN-D4": 24.7, "ωB97M(2)": 19.9, "CCSD(T)": 15.2}, {"member": "H2O, which leaves OH on the centre and gives H–F", "ωB97M-V": 12.0, "PBE0-D3(BJ)": 10.6, "r²SCAN-D4": 14.4, "ωB97M(2)": 11.9, "CCSD(T)": 8.7}, {"member": "H2S, which leaves SH on the centre and gives H–F", "ωB97M-V": 0.9, "PBE0-D3(BJ)": -5.8, "r²SCAN-D4": 3.4, "ωB97M(2)": 2.6, "CCSD(T)": 1.2}], "agreement": {"margin": 4.0, "all methods": {"on_each_member's_sign": {"agree": 2, "disagree": 0, "too_close_to_tell": 1}, "on_each_pair's_order": {"agree": 3, "disagree": 0}}, "PBE0-D3(BJ) against ωB97M-V": {"on_each_member's_sign": {"agree": 2, "disagree": 0, "too_close_to_tell": 1}, "on_each_pair's_order": {"agree": 3, "disagree": 0}, "mean_difference": -3.53, "mean_absolute_difference_as_percent_of_the_mean_size": 33.9, "mean_absolute_difference_in_changes_between_members_as_percent_of_their_mean_size": 30.3}, "r²SCAN-D4 against ωB97M-V": {"on_each_member's_sign": {"agree": 2, "disagree": 0, "too_close_to_tell": 1}, "on_each_pair's_order": {"agree": 3, "disagree": 0}, "mean_difference": 3.73, "mean_absolute_difference_as_percent_of_the_mean_size": 35.8, "mean_absolute_difference_in_changes_between_members_as_percent_of_their_mean_size": 22.3}, "ωB97M(2) against ωB97M-V": {"on_each_member's_sign": {"agree": 2, "disagree": 0, "too_close_to_tell": 1}, "on_each_pair's_order": {"agree": 3, "disagree": 0}, "mean_difference": 1.03, "mean_absolute_difference_as_percent_of_the_mean_size": 10.5, "mean_absolute_difference_in_changes_between_members_as_percent_of_their_mean_size": 10.3}, "CCSD(T) against ωB97M-V": {"on_each_member's_sign": {"agree": 2, "disagree": 0, "too_close_to_tell": 1}, "on_each_pair's_order": {"agree": 3, "disagree": 0}, "mean_difference": -2.07, "mean_absolute_difference_as_percent_of_the_mean_size": 21.7, "mean_absolute_difference_in_changes_between_members_as_percent_of_their_mean_size": 20.6}}}, {"quantity": "the saddle point's enthalpy over the separate reactants at 298 K, in kJ/mol", "methods_and_checks": ["Single points, in Gaussian bases, on PBE0-D3(BJ) structures, with shared vibrational and spin–orbit terms. CCSD(T) is in a triple-zeta basis, with MP2's correction to quadruple zeta. A member may never have been made. The check that follows covers only the members that are marked as within it. A check on 9 measured activation energies (of β-hydride elimination from alkyls of B, Al and Ga, and of the decay of SiH4, Si2H6 and GeH4) missed its marks, as only 5 gave a saddle in PBE0. With ωB97M-V added for such saddles, 9 of the same cases give one, and ωB97M-V is off by a mean of 10 kJ/mol (6.3%), and most on Si2H6, whose saddle lies under its products. Its changes between like molecules are 83% off, and too few are clear for a verdict. Any complex of the two reactants isn't calculated here. Where a Lewis acid meets a base such as NH3 or H2O, the barrier from their complex can be higher by 100 kJ/mol or more."], "members": [{"member": "NH3, which leaves NH2 on the centre and gives H–F", "ωB97M-V": 35.9, "PBE0-D3(BJ)": 28.8, "r²SCAN-D4": 25.1, "ωB97M(2)": 41.8, "CCSD(T)": 43.8}, {"member": "H2O, which leaves OH on the centre and gives H–F", "ωB97M-V": 47.7, "PBE0-D3(BJ)": 44.5, "r²SCAN-D4": 34.6, "ωB97M(2)": 53.8, "CCSD(T)": 56.8}, {"member": "H2S, which leaves SH on the centre and gives H–F", "ωB97M-V": 83.9, "PBE0-D3(BJ)": 70.2, "r²SCAN-D4": 61.5, "ωB97M(2)": 90.6, "CCSD(T)": 96.7}], "agreement": {"margin": 4.0, "all methods": {"on_each_member's_sign": {"agree": 3, "disagree": 0}, "on_each_pair's_order": {"agree": 3, "disagree": 0}}, "PBE0-D3(BJ) against ωB97M-V": {"on_each_member's_sign": {"agree": 3, "disagree": 0}, "on_each_pair's_order": {"agree": 3, "disagree": 0}, "mean_difference": -8.0, "mean_absolute_difference_as_percent_of_the_mean_size": 14.3, "mean_absolute_difference_in_changes_between_members_as_percent_of_their_mean_size": 21.9}, "r²SCAN-D4 against ωB97M-V": {"on_each_member's_sign": {"agree": 3, "disagree": 0}, "on_each_pair's_order": {"agree": 3, "disagree": 0}, "mean_difference": -15.4, "mean_absolute_difference_as_percent_of_the_mean_size": 27.6, "mean_absolute_difference_in_changes_between_members_as_percent_of_their_mean_size": 24.2}, "ωB97M(2) against ωB97M-V": {"on_each_member's_sign": {"agree": 3, "disagree": 0}, "on_each_pair's_order": {"agree": 3, "disagree": 0}, "mean_difference": 6.23, "mean_absolute_difference_as_percent_of_the_mean_size": 11.2, "mean_absolute_difference_in_changes_between_members_as_percent_of_their_mean_size": 1.7}, "CCSD(T) against ωB97M-V": {"on_each_member's_sign": {"agree": 3, "disagree": 0}, "on_each_pair's_order": {"agree": 3, "disagree": 0}, "mean_difference": 9.93, "mean_absolute_difference_as_percent_of_the_mean_size": 17.8, "mean_absolute_difference_in_changes_between_members_as_percent_of_their_mean_size": 10.2}}}]}